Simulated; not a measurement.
{"formula": "Ag6ReBr12", "space_group": "R-3", "property": "relaxed structure and formation energy", "method": {"name": "r²SCAN+rVV10", "program": "dft"}, "notes": ["The values with spin–orbit coupling rest on a further run, with no atom moved and the spins started along c. All the others leave it out.", "The hull is built from a list of measured and predicted phases of these elements, in the same method. Most of those were relaxed by a learned potential and then loosely by DFT, which in a few left the potential's cell as it was.", "In our tests the cohesive energies of 22 transition metals missed by 0.4 eV per atom on average, and a compound carries its elements' errors in proportion.", "The states at the Fermi level are averaged over about 0.1 eV.", "A label such as Br1 counts that element's sites, in the structure's order.", "The formation energy is relative to fcc Ag, hcp Re and solid Br₂.", "Our list of phases has no other structure of this formula, so none was compared.", "Without a U, r²SCAN+rVV10 can turn an insulating oxide or halide with moments into a metal.", "The magnetic orders were compared without spin–orbit coupling, which is strong on Re, and can change which is lowest.", "r²SCAN+rVV10 can give a metal moments that are too large, or that the real one lacks, and can choose the wrong order."], "caution": "Some of these results are doubtful; see the notes after them.", "values": {"formation_energy_eV_per_atom": -0.377, "energy_above_hull_meV_per_atom": 25, "cohesive_energy_eV_per_atom": 2.73, "band_gap_eV": 0.0, "states_at_fermi_level_per_eV_per_atom": 0.37, "unenhanced_sommerfeld_coefficient_mJ_per_K2_per_mol_of_atoms": 0.88, "density_g_per_cm3": 5.88, "volume_Å3_per_atom": 26.64, "magnetic_order": "ferromagnetic", "kind_of_order_is_decided_in_this_method": false, "net_moment_μB_per_formula_unit": 1.05, "formation_energy_with_spin_orbit_eV_per_atom": -0.371, "band_gap_with_spin_orbit_eV": 0.0, "states_at_fermi_level_with_spin_orbit_per_eV_per_atom": 0.39, "dimensions_of_bonding": 3, "is_polar": false, "nearest_neighbours_Å": {"Re–Br": 2.49, "Ag–Br": 2.66}, "neighbours": {"Ag": "6 Br (5 at 2.66 to 3.01 and 1 at 3.37 Å) [1 more Br at 3.73 Å]", "Re": "6 Br at 2.49 Å [ReBr₆ octahedron]", "Br1": "4 Ag (2 at 2.66, 1 at 2.79 and 1 at 3.01 Å)", "Br2": "1 Re at 2.49 Å and 2 Ag at 2.75 and 3.37 Å"}, "lowest_mixture_of_other_formulas": [{"formula": "Ag5Br6", "space_group": "C2/m", "share_of_atoms": 0.662, "formation_energy_eV_per_atom": -0.418, "structure_is_from": "Alexandria"}, {"formula": "ReBr5", "space_group": "P-1", "share_of_atoms": 0.271, "formation_energy_eV_per_atom": -0.356, "structure_is_from": "OQMD"}, {"formula": "Ag2ReBr6", "space_group": "R-3", "share_of_atoms": 0.068, "formation_energy_eV_per_atom": -0.43, "structure_is_by_analogy": true}], "energy_above_that_mixture_meV_per_atom": 25}, "structure": {"cell": {"a": 11.925, "c": 12.329}, "sites": [["Ag", "18f", 0.0214, 0.2596, 0.6198], ["Re", "3a", 0, 0, 0], ["Br", "18f", 0.0102, 0.2035, 0.3808], ["Br", "18f", 0.0255, 0.1804, 0.8817]], "relaxed_in": "r²SCAN+rVV10", "before_relaxation": {"source": "a calculated one from the Alexandria database", "space_group": "R-3", "cell": {"a": 11.477, "c": 16.484}, "sites": [["Ag", "18f", 0.0327, 0.2571, 0.6572], ["Re", "3a", 0, 0, 0], ["Br", "18f", 0.0159, 0.2116, 0.394], ["Br", "18f", 0.0582, 0.1995, 0.9124]]}}, "notes_on_the_results": {"notes": ["DFT reaches this structure both by itself and after a learned potential has taken the relaxation's first steps. No distortion of lower symmetry was looked for, except any that an order of spins or orbitals brings, so the crystal may be unstable against one.", "The crystal's relaxation moved far from the starting structure.", "Through its 6 Br, Ag shares edges with 5 Ag, and corners with 4 Ag (Ag–Br–Ag 117 to 142°) and 2 Re. Through its 6 Br, Re shares corners with 12 Ag.", "The crystal's strongest bonds, judged by their lengths, formed layers before its relaxation, and now form a three-dimensional network. A bond that joins them, Ag–Br, has shortened from 4.36 to 3.01 Å.", "The magnetic order is undecided, since the lowest states are too close to rank with confidence.", "Its Fermi level lies about 0.4 eV below a gap of about 0.8 eV, with 2 holes between them for every 19 atoms."], "on_the_method": {"known_error": "On compounds with a large volume per atom in our tests, it missed measured formation enthalpies by 0.06 eV per atom and volumes by 1.7% on average. Its competing phases and elements may have used any of our builds. Put on one zero, their energies agreed within 0.13 meV per atom in nine of ten, but about one magnetic run in fifty ended in another state."}}, "run_times": {"relaxation_and_ground_state": ["The learned potential PET-MAD, first guess at the structure, which DFT may not use (19 atoms): 9 s on 4 vCPUs (AMD EPYC).", "r²SCAN+rVV10 single point, 26 runs: from 4 s (19 atoms, 54 k-points, light settings) to 2.1 min (76 atoms, 16 k-points, spin-polarised, light settings) on 16 vCPUs, summing to 9.0 min.", "r²SCAN+rVV10 relaxation, 3 runs (19 atoms, spin-polarised): from 15 s (54 k-points, 2 steps) to 35 s (32 k-points, 11 steps) on 16 vCPUs (Intel Xeon), summing to 81 s.", "r²SCAN+rVV10 single point with band energies, 2 runs (19 atoms, 196 k-points, spin-polarised): 31 s (bands at 26 k-points) and 62 s (bands at 78 k-points) on 16 vCPUs (Intel Xeon).", "r²SCAN+rVV10 single point with density of states (19 atoms, 54 k-points, 432-point k-mesh for the density of states, spin-polarised): 19 s on 16 vCPUs (AMD EPYC).", "r²SCAN+rVV10+SOC single point with density of states (19 atoms, 54 k-points, 432-point k-mesh for the density of states): 2.4 min on 16 vCPUs (Intel Xeon).", "Together these used 3.9 vCPU-hours."]}}